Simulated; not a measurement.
{"formula": "Hf2Ti3Bi", "space_group": "Fmmm", "property": "relaxed structure and formation energy", "method": {"name": "r²SCAN", "program": "our DFT code", "known_error": "On alloys and other crystals with few anions or none in our tests, it missed measured formation enthalpies by 0.05 eV per atom and volumes by 1.5% on average. Its competing phases and elements may have used any of our builds. Put on one zero, their energies agreed within 0.13 meV per atom in nine of ten, but about one magnetic run in fifty ended in another state."}, "notes": ["A learned potential took the relaxation's first steps, and DFT finished it. No distortion of lower symmetry was looked for, except any that an order of spins or orbitals brings, so the crystal may be unstable against one.", "The values with spin–orbit coupling rest on a further run, with no atom moved and the spins started along c. All the others leave it out. In our tests on six compounds, our DFT code and VASP differed by 0.01 eV per atom on average in the coupling's effect on the formation energy.", "The hull is built from a list of measured and predicted phases of these elements, in the same method. Most of those were relaxed by a learned potential and then loosely by DFT, which in a few left the potential's cell as it was.", "In our tests the cohesive energies of 22 transition metals missed by 0.4 eV per atom on average, and a compound carries its elements' errors in proportion.", "Without spin–orbit coupling, which lowers free atoms of Tl, Pb, Bi and Po, the cohesive energy is too high.", "The states at the Fermi level are averaged over about 0.1 eV.", "A label such as Hf1 counts that element's sites, in the structure's order.", "The formation energy is relative to hcp Hf, ω-Ti (lower in r²SCAN than its usual form) and rhombohedral Bi.", "Our list of phases has no other structure of this formula, so none was compared."], "caution": "Some of these results are doubtful; see the notes after them.", "values": {"formation_energy_eV_per_atom": -0.047, "energy_above_hull_meV_per_atom": 81, "cohesive_energy_eV_per_atom": 4.89, "band_gap_eV": 0.0, "states_at_fermi_level_per_eV_per_atom": 0.84, "unenhanced_sommerfeld_coefficient_mJ_per_K2_per_mol_of_atoms": 1.97, "density_g_per_cm3": 9.69, "volume_Å3_per_atom": 20.27, "magnetic_order": "antiferromagnetic", "kind_of_order_is_decided_in_this_method": true, "net_moment_μB_per_formula_unit": 0.0, "formation_energy_with_spin_orbit_eV_per_atom": -0.03, "band_gap_with_spin_orbit_eV": 0.0, "states_at_fermi_level_with_spin_orbit_per_eV_per_atom": 0.83, "dimensions_of_bonding": 3, "is_polar": false, "nearest_neighbours_Å": {"Ti–Ti": 2.65, "Ti–Bi": 2.85, "Hf–Hf": 2.89}, "neighbours": {"Hf1": "2 Hf at 3.02 Å, 4 Bi at 3.15 Å and 8 Ti (4 at 3.21 and 4 at 3.25 Å)", "Hf2": "2 Hf at 2.89 and 3.15 Å, 10 Ti (2 at 2.98, 4 at 3.11 and 4 at 3.18 Å) and 2 Bi at 3.22 Å", "Ti1": "2 Ti at 2.74 Å, 3 Bi (1 at 2.90 and 2 at 3.02 Å) and 6 Hf (2 at 2.98 and 4 at 3.25 Å)", "Ti2": "4 Ti (1 at 2.65, 1 at 2.74 and 2 at 3.02 Å), 1 Bi at 2.85 Å and 6 Hf (2 at 3.11, 2 at 3.18 and 2 at 3.21 Å)", "Bi": "5 Ti (2 at 2.85, 1 at 2.90 and 2 at 3.02 Å) and 6 Hf (4 at 3.15 and 2 at 3.22 Å)"}, "lowest_mixture_of_other_formulas": [{"formula": "Ti2Bi", "space_group": "I4/mmm", "share_of_atoms": 0.5, "formation_energy_eV_per_atom": -0.248, "structure_is_from": "the Materials Project"}, {"formula": "HfTi2", "space_group": "P6/mmm", "share_of_atoms": 0.25, "formation_energy_eV_per_atom": -0.017, "structure_is_from": "OQMD"}, {"formula": "Hf", "share_of_atoms": 0.25}], "energy_above_that_mixture_meV_per_atom": 81}, "structure": {"cell": {"a": 6.033, "b": 9.686, "c": 16.647}, "sites": [["Hf", "8f", 0.25, 0.25, 0.25], ["Hf", "8g", 0.2392, 0, 0], ["Ti", "8i", 0, 0, 0.157], ["Ti", "16m", 0, 0.2497, 0.0795], ["Bi", "8i", 0, 0, 0.3309]], "relaxed_in": "r²SCAN", "before_relaxation": {"source": "a calculated one from the Alexandria database", "space_group": "Fmmm", "cell": {"a": 6.069, "b": 9.664, "c": 16.657}, "sites": [["Hf", "8f", 0.25, 0.25, 0.25], ["Hf", "8g", 0.2389, 0, 0], ["Ti", "8i", 0, 0, 0.1563], ["Ti", "16m", 0, 0.2477, 0.0789], ["Bi", "8i", 0, 0, 0.3311]]}}, "notes_on_the_results": {"notes": ["DFT often gives a metal weak moments that the real one lacks, so this one's may not be real."]}, "run_times": {"relaxation_and_ground_state": ["The learned potential PET-MAD, first guess at the structure, which DFT may not use (12 atoms): 10 s on 4 vCPUs (AMD EPYC).", "Our DFT code, r²SCAN single point (12 atoms, 48 k-points, spin-polarised): 2.8 min on 4 vCPUs (Intel Xeon).", "Our DFT code, r²SCAN single point, 2 runs (24 atoms, 96 k-points, spin-polarised, light settings): 2.6 to 3.6 min each on 16 vCPUs (Intel Xeon).", "Our DFT code, r²SCAN relaxation, 3 runs (12 atoms, 189 k-points): from 24 s (6 steps) to 1.7 min (spin-polarised, 5 steps) on 16 vCPUs (Intel Xeon), summing to 3.1 min.", "Our DFT code, r²SCAN single point (12 atoms, 192 k-points, light settings): 32 s on 4 vCPUs (Intel Xeon).", "Our DFT code, r²SCAN single point, 26 runs: from 15 s (12 atoms, 384 k-points) to 2.3 min (12 atoms, 375 k-points, spin-polarised) on 16 vCPUs, summing to 25 min.", "Our DFT code, r²SCAN single point with band energies (12 atoms, 375 k-points, bands at 183 k-points, spin-polarised): 3.4 min on 16 vCPUs (Intel Xeon).", "Our DFT code, r²SCAN single point with density of states (12 atoms, 75 k-points, 600-point k-mesh for the density of states, spin-polarised): 49 s on 16 vCPUs (Intel Xeon).", "Our DFT code, r²SCAN+SOC single point with density of states (12 atoms, 75 k-points, 600-point k-mesh for the density of states): 2.3 min on 16 vCPUs (Intel Xeon).", "Together these used 11 vCPU-hours."]}}